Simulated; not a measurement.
{"fragment": "PH2", "formula": "PH2", "face": "hexagonal MoSi₂(10-11)", "about": "Part of a network of reactions for the thermal atomic layer deposition of MoSi2 on itself. The slab was cut from the crystal at rev-vdW-DF2's lattice (a = 4.612, c = 6.600 Å), and is 6.8 Å thick, with its lowest 45% of atoms held and Si outermost. In rev-vdW-DF2 it had the lowest surface energy, by only 0.7%, of 24 endings of 6 low-index faces that aren't polar, each in its smallest cell, at chemical potentials midway between those of the film's equilibria with its two neighbouring solids. In rev-vdW-DF2's tests of this slab with Cl, CO and an adatom, a finer k-mesh than the energies' moved an energy of adsorption by up to 0.02 eV (1.5%), a wider cell (where the site was the same) by 0.02 eV (1.3%), and more held layers by 0.03 eV (2.0%), where the percentages are of those energies' mean size. The solid MoSi2 of a cycle's reactions is the usual form, against which this one's static energy is +0.028 eV an atom in rev-vdW-DF2. The film is taken to be this form of the crystal, though it may grow in another, or be amorphous.", "method": "Plane-wave PAW DFT. rev-vdW-DF2 made the structures and vibrations, from starts that learned potentials proposed, and r²SCAN+rVV10, optB88-vdW and RPBE are single points on those structures. optB88-vdW is close kin to rev-vdW-DF2, so their agreement shows little, and RPBE has no dispersion, so it binds large fragments too weakly. A star marks what is adsorbed. Each fragment is alone in its cell on a clean face, where a film that grows is crowded and rough. Energies are electronic, with no zero-point energy unless they say so. The slab is Mo18Si42, with its lowest 27 atoms held, in a cell of 1.07 nm² by 22.5 Å, with a dipole correction. Its k-mesh is 2×2 shifted for structures and 3×3 for energies, which are extrapolated from a Gaussian smearing of 0.2 eV. Each energy had a search for lower electronic states. rev-vdW-DF2's also tested for a magnet, and the other methods have spin only where it found one. Free molecules and solids were relaxed in rev-vdW-DF2 too, in cells and meshes of their own, and each method has one cutoff for them and the slab. Atoms count as bonded within 1.22 times the sum of their covalent radii plus 0.1 Å, and hollows of different stacking aren't told apart. Wavenumbers are with the slab held still, so by the reduced mass the stretch of a bond to one of its atoms is too low, by up to about half where that atom is much the lighter.", "search": "The learned potential PET-MAD relaxed 32 starts, which were made by docking it at random sites. It then tried 16 changes to the lowest. Another learned potential relaxed 96 more starts. DFT relaxed 2 of the proposed structures.", "known_errors": ["Against 9 binding energies of H, O and small molecules on Ru, Rh and Ir, derived from measurements, the mean absolute error was 0.33 eV (29% of the mean size) in rev-vdW-DF2, 0.49 (43%) in r²SCAN+rVV10, 0.33 (29%) in optB88-vdW and 0.29 (25%) in RPBE. In rev-vdW-DF2, all of them were too strong. RPBE's error is mostly that of NH₃ and two alkanes, which it binds too weakly or not at all. In rev-vdW-DF2, 7 differences between them of over 0.2 eV (0.61 on average) were 25% off, and 100% had the right sign. So rev-vdW-DF2 missed our pass mark (0.2 eV and 25%, with differences under 50% off and 85% right in sign). Trends between faces are barely tested. No measured case had a halogen, a precursor or a large ligand, or was on Mo or a compound.", "A random 75 early fragments were searched again, about three times as hard and from another seed. In rev-vdW-DF2 that found a state over 0.1 eV lower (3% of a mean formation energy) in 6 of them, by at most 0.8 eV. The larger ones among them had had about 50 to 65 starts on PET-MAD, where later ones have 112."], "first_starts_that_became_something_else_on_PET-MAD": {"PH* + H*": 1}, "formation_energy_eV": {"reaction": "PH3(g) → PH2* + 0.5 H2(g)", "rev-vdW-DF2": -1.48, "r²SCAN+rVV10": -1.64, "optB88-vdW": -1.44, "RPBE": -0.92, "range": "0.72 eV, 53% of their mean size (0.20 eV without RPBE)", "signs": "agree"}, "in_rev-vdW-DF2": {"bonded": "P to 1 Mo and 1 Si", "bonds_to_the_slab_Å": {"P1–Si(s)": [2.3], "P1–Mo(s)": [2.46]}, "own_bonds_Å": {"P1–H2": 1.43, "P1–H3": 1.42}, "bader_charge_e": -0.42, "bader_charges_e": {"P1": 0.47, "H2": -0.45, "H3": -0.44}, "work_function_eV": {"clean": 5.07, "with_it": 4.63}, "d_band_centre_of_the_bonded_atoms_when_clean_eV": -0.1, "largest_move_of_a_slab_atom_Å": 0.78, "wavenumbers_cm-1": "130 263 284 447 612 632 1042 2310 2326", "poses_and_their_eV_above_it_on_the_structures_mesh": [["P to 1 Mo and 1 Si", 0.0], ["P to 1 Mo and 1 Si", 0.41]], "structure_Å": "P1 0.00 0.00 1.01; H2 0.61 -1.10 1.68; H3 -0.28 0.84 2.13; Mo(s) 0.80 0.80 -1.18; Si(s) -2.01 -0.78 0.23"}, "notes_on_the_results": {"doubts": ["It moves an atom of the slab by 0.78 Å, so it doesn't simply lie on the face as that was cut."]}, "run_times": ["a search for a fragment's poses with the learned potential PET-MAD (63 atoms): 102 s on 16 vCPUs (Intel Xeon).", "relaxations with a learned potential, and not DFT (63 atoms): 12 s on one shared H100.", "rev-vdW-DF2 relaxation of a slab, 3 runs (60 to 63 atoms): 33 to 110 s each on 16 vCPUs (AMD EPYC, Intel Xeon).", "rev-vdW-DF2 single point on a slab, with a search for lower electronic states, 3 runs (60 to 63 atoms): 17 to 202 s each on 16 vCPUs (AMD EPYC, Intel Xeon).", "r²SCAN+rVV10 single point on a slab, with a search for lower electronic states, 2 runs (60 to 63 atoms): 60 to 61 s each on 16 vCPUs (AMD EPYC).", "optB88-vdW single point on a slab, with a search for lower electronic states, 2 runs (60 to 63 atoms): 36 to 101 s each on 16 vCPUs (AMD EPYC, Intel Xeon).", "RPBE single point on a slab, with a search for lower electronic states, 2 runs (60 to 63 atoms): 14 to 34 s each on 16 vCPUs (AMD EPYC, Intel Xeon).", "rev-vdW-DF2 force constants of an adsorbate by finite differences in the DFT code (63 atoms): 314 s on 16 vCPUs (Intel Xeon)."]}